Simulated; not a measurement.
{"formula": "Ac2HgO4", "space_group": "C2/m", "property": "refractive index and optical absorption", "method": {"name": "r²SCAN by independent particles, moved to HSE06's gap, without excitons, local fields, phonons or spin–orbit coupling", "program": "dft", "known_error": "In our tests on 54 crystals with direct gaps over 1.2 eV, it missed the refractive index measured below the gap by 3% on average, while Abbe numbers were about a quarter too high, and absorption near the edge was often only half the measured."}, "notes": ["If p, d or f levels of Hg form a band edge, spin–orbit coupling mixes them, which can brighten a weak or forbidden transition, though not one that parity forbids, and can shrink the spread between polarisations.", "The onsets share the error of HSE06's gap. In our tests on 150 semiconductors to which it gave 1 to 4 eV, HSE06 missed the measured gap by 0.3 eV on average, and was up to about 1 eV too narrow in ionic ones.", "The remaining notes are on the crystal's structure and ground state.", "The gap in r²SCAN is typically 20 to 30% too narrow, by our tests."], "caution": "Some of these results are doubtful; see the notes after them.", "values": {"refractive_index_at_long_wavelengths": 1.99, "electronic_permittivity": 3.98, "refractive_index_at_589_nm": 2.04, "refractive_index_at_589_nm_by_polarisation": {"along b": 1.99, "at 58° from a": 1.99, "at 29° from c": 2.14}, "birefringence_at_long_wavelengths": 0.135, "birefringence_at_589_nm": 0.145, "abbe_number": 29, "onset_of_direct_absorption_at_1_per_μm_eV": 4.07, "onset_above_band_gap_eV": 0.52, "onset_of_direct_absorption_at_10_per_μm_eV": 4.55, "direct_absorption_at_589_nm_per_μm": 0, "efficiency_of_an_ideal_solar_cell_0.5_μm_thick_by_direct_absorption_percent": 0.1}, "structure": {"cell": {"a": 14.458, "b": 4.087, "c": 10.606, "beta": 119.13}, "sites": [["Hg", "4i", 0.118, 0, 0.1628], ["Ac", "4i", 0.1592, 0, 0.798], ["Ac", "4i", 0.3805, 0, 0.5468], ["O", "4i", 0.0384, 0, 0.2707], ["O", "4i", 0.2044, 0, 0.0646], ["O", "4i", 0.2228, 0, 0.606], ["O", "4i", 0.4203, 0, 0.3446]], "relaxed_in": "r²SCAN", "starting_structure": "a calculated one from the Alexandria database"}, "ground_state": {"method": "r²SCAN", "program": "dft", "energy_above_hull_meV_per_atom": 0, "magnetic_order": "none"}, "notes_on_the_results": {"notes": ["Every transition is moved up by 1.00 eV, which makes the least direct gap 3.78 eV, as in HSE06. The band gap in HSE06 is 3.54 eV, and without phonons nothing is absorbed between the two.", "The transition across r²SCAN's least direct gap, at Γ, is weak: its Kane energy 2|p|²/m is 0.19 eV, as a mean over polarisations. That is summed over the 2 transitions within about 0.03 eV of the lowest. The first transition at that point whose mean Kane energy is 1 eV or more lies 0.64 eV higher.", "Some polarisation reaches 1 per μm at 3.81 eV, and at 4.16 eV all of them do, a spread of 0.35 eV. The first polarisation lies at 27° from c and the last nearly perpendicular to the bc plane, 55° apart. In between, the strongest absorption falls back to 1.3 per μm, at 4.10 eV.", "Up to 11 eV, the mean ε₂, smoothed by 0.1 eV, has peaks of 3.9 at 6.6 eV, 5.1 at 7.7 eV and 4.2 at 9.5 eV.", "Spin–orbit coupling, which is left out, narrows the least direct gap by 0.08 eV, and may move the onsets by as much."]}, "run_times": {"this_property": ["HSE06 single point with band energies (14 atoms, 36 k-points, bands at 4 k-points): 34 s on 32 vCPUs (Intel Xeon).", "r²SCAN single point with independent-particle optics, 2 runs (14 atoms, 81 k-points): 55 s (1 k-point for the optics, 74 empty bands) and 21 min (102 empty bands, k·p interpolation between the k-points) on 4 vCPUs (Intel Xeon).", "Together these used 1.7 vCPU-hours."]}}